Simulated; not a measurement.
{"material": "amorphous Si₇₉P₂₁ oxide", "family": "silicate glasses and oxynitrides", "design": {"base": "Si", "second": "P", "second_percent": 21, "third": null, "third_percent": 0, "fourth": null, "fourth_percent": 0, "nitrogen": 0}, "nominal_atomic_percent": {"O": 67.79, "P": 6.76, "Si": 25.44}, "method": "One cell of this glass, which learned potentials quenched from the melt and DFT then relaxed. One cell's values scatter about the glass's. Springs kept the hot anions from pairing. So fast a quench leaves more disorder than a real glass has, and the composition may really crystallise or unmix. VASP then calculated the cells in r²SCAN+rVV10 at one k-point, without spin. A learned potential proposes how the ions follow a strain or a field, and directions in which it slides are pinned. That can leave one cell's modulus a fifth too high. The moduli are Voigt's averages, an upper bound. Neighbours are counted within 1.32 times the cation's usual distance to its three nearest anions, and their means are over the cations. The mean bond length averages each kind of bond's median. The formation energy is from the elements' crystals and molecules, with no correction. The electrons' responses are plain r²SCAN's. The spectrum is of independent electrons on a finer mesh, with the empty bands raised by HSE06's shift. Tauc's line is fitted where α is 30,000 to 200,000 per cm, and no gap is given where it ends well below the cells' lowest transitions. The index is at 633 nm, from ε∞ in a finite field, with that spectrum's dispersion.", "check_against_measurements": {"summary": "Against measurements on dense films and bulk glasses of oxides and oxynitrides, this method's mean error, and its root-mean-square error in a change, were: density 1% low and 5% (45 cases); Young's modulus 18% low and 21% (29 cases); index 1% high and 3% (34 cases); dielectric constant κ 3% low and 37% (76 cases); Tauc gap 13% low and 23% (31 cases, and 1 with no value). Over amorphous materials of all sorts, they were 1% high and 2% for 50 bond lengths, and 1% high and 13% for 53 coordination numbers. No formation energy or thermal conductivity was compared.", "properties": {"density": {"bar": "met", "least_change_taken_as_resolved": "12%"}, "Young's modulus": {"bar": "missed, with an error in a change of 21% (23% among films), against a bar of 11% and 64% for predicting no change", "least_change_taken_as_resolved": "26%"}, "refractive index": {"bar": "missed, with an error in a change of 4.1% among films, against a bar of 3.5% and 19% for predicting no change", "least_change_taken_as_resolved": "7%"}, "dielectric constant κ": {"bar": "missed, with an error in a change of 37% (45% among films), against a bar of 15% and 90% for predicting no change", "least_change_taken_as_resolved": "57%"}, "Tauc gap": {"bar": "missed, with an error in a change of 23%, against a bar of 9% and 39% for predicting no change", "least_change_taken_as_resolved": "26%"}, "mean bond length": {"bar": "missed, with an error in a change of 2.7% among films, against a bar of 2% and 22% for predicting no change", "least_change_taken_as_resolved": "4%"}, "mean coordination number": {"bar": "missed, with an error in a change of 13% (15% among films), against a bar of 10% and 69% for predicting no change", "least_change_taken_as_resolved": "17%"}}}, "atoms_in_the_cell": {"O": 70, "P": 8, "Si": 25}, "density_g_per_cm3": 2.352, "youngs_modulus_gpa": 64.884, "mean_coordination": 4.03, "mean_bond_length_angstrom": 1.598, "formation_energy_ev_per_atom": -2.786, "bulk_modulus_gpa": 35.562, "shear_modulus_gpa": 27.128, "failures": [], "structure_from_the_learned_potential": {"cubic_cell_side_angstrom": 11.392, "positions_angstrom": {"O": [[6.516, 10.421, 8.074], [8.433, 0.396, 9.442], [7.626, 8.522, 3.66], [0.952, 9.108, 4.875], [5.631, 3.363, 7.297], [11.191, 7.069, 0.812], [1.371, 0.384, 1.375], [0.112, 0.233, 4.551], [9.982, 2.035, 3.743], [8.949, 11.276, 4.507], [3.679, 2.641, 10.149], [5.186, 8.132, 4.353], [8.975, 9.582, 8.086], [0.411, 0.239, 9.564], [4.362, 5.035, 8.949], [8.669, 6.196, 7.229], [11.082, 10.154, 0.148], [7.737, 2.678, 8.271], [10.187, 8.633, 3.38], [11.065, 5.533, 5.896], [6.266, 5.912, 3.682], [11.155, 10.402, 6.852], [1.97, 2.907, 0.684], [4.201, 3.605, 4.116], [3.734, 6.177, 3.986], [10.835, 4.413, 3.522], [6.515, 10.368, 5.006], [10.415, 11.332, 2.376], [2.071, 9.833, 10.563], [3.266, 2.054, 6.192], [5.452, 0.97, 9.121], [6.802, 1.33, 6.396], [5.8, 2.454, 2.42], [7.774, 3.623, 5.897], [0.682, 6.813, 3.708], [11.338, 9.077, 9.104], [8.855, 7.452, 10.817], [3.142, 0.433, 8.247], [7.656, 3.391, 1.253], [10.24, 3.049, 1.493], [10.254, 2.004, 8.385], [9.174, 6.693, 4.708], [4.082, 6.519, 10.938], [8.784, 6.817, 2.019], [3.749, 4.985, 6.357], [1.113, 1.52, 7.316], [9.388, 5.109, 0.141], [10.523, 7.897, 6.803], [6.021, 5.951, 7.181], [7.08, 8.124, 6.287], [1.798, 4.61, 4.638], [0.996, 9.363, 2.351], [2.35, 4.9, 10.38], [4.729, 11.11, 6.628], [6.434, 7.541, 11.37], [4.787, 7.232, 2.043], [3.991, 0.221, 11.182], [5.135, 1.054, 4.382], [7.554, 9.499, 10.298], [0.855, 2.47, 2.897], [4.279, 9.055, 0.317], [9.036, 2.668, 10.572], [1.049, 2.783, 9.636], [2.184, 11.143, 6.006], [2.658, 6.945, 8.866], [7.136, 7.44, 8.957], [4.38, 9.859, 9.227], [5.346, 4.418, 0.824], [3.309, 1.637, 2.62], [5.949, 2.081, 11.389]], "P": [[7.047, 2.808, 6.859], [10.83, 3.024, 2.899], [6.104, 3.203, 1.099], [3.301, 5.947, 9.702], [5.106, 6.785, 3.518], [2.569, 1.001, 6.936], [7.51, 7.963, 10.36], [10.124, 0.398, 3.844]], "Si": [[4.57, 2.203, 3.456], [7.848, 10.393, 8.905], [0.285, 10.585, 1.569], [1.944, 1.801, 1.834], [0.381, 1.613, 8.749], [3.649, 10.1, 10.64], [2.273, 3.29, 10.54], [10.501, 9.21, 7.728], [4.855, 7.576, 0.475], [6.616, 8.791, 4.875], [5.812, 0.281, 5.597], [0.55, 10.138, 10.158], [9.043, 3.609, 0.459], [0.761, 10.525, 5.602], [8.854, 1.92, 9.16], [4.924, 11.058, 8.247], [0.428, 5.413, 4.472], [9.727, 6.637, 0.675], [4.738, 1.476, 10.453], [4.922, 4.823, 7.432], [8.917, 7.619, 3.404], [9.84, 6.572, 6.174], [3.392, 4.789, 4.807], [7.243, 6.941, 7.366], [0.382, 8.404, 3.516]]}}, "structure_relaxed_by_dft": {"cubic_cell_side_angstrom": 11.348, "positions_angstrom": {"O": [[6.495, 10.36, 8.055], [8.387, 0.408, 9.418], [7.584, 8.462, 3.631], [0.995, 8.988, 4.809], [5.588, 3.376, 7.32], [11.153, 7.196, 0.929], [1.365, 0.377, 1.372], [0.184, 0.168, 4.494], [9.957, 1.96, 3.81], [8.997, 11.128, 4.591], [3.636, 2.662, 10.059], [5.164, 8.098, 4.382], [8.972, 9.557, 8.061], [0.441, 0.238, 9.492], [4.332, 5.082, 8.948], [8.618, 6.121, 7.231], [11.003, 10.15, 0.124], [7.706, 2.698, 8.237], [10.143, 8.567, 3.379], [11.017, 5.451, 5.894], [6.233, 5.883, 3.71], [11.165, 10.307, 6.793], [1.9, 2.898, 0.637], [4.234, 3.61, 4.116], [3.706, 6.16, 3.999], [10.746, 4.349, 3.527], [6.527, 10.343, 4.971], [10.351, 11.264, 2.382], [2.065, 9.8, 10.563], [3.279, 2.013, 6.118], [5.437, 0.98, 9.069], [6.75, 1.355, 6.383], [5.839, 2.506, 2.389], [7.688, 3.652, 5.87], [0.66, 6.714, 3.666], [11.322, 9.021, 9.066], [8.819, 7.372, 10.794], [3.146, 0.425, 8.185], [7.55, 3.622, 1.098], [10.075, 2.951, 1.555], [10.205, 1.966, 8.298], [9.125, 6.626, 4.706], [4.021, 6.561, 10.92], [8.744, 6.731, 2.02], [3.68, 4.953, 6.364], [1.127, 1.491, 7.233], [9.573, 5.082, 0.163], [10.473, 7.818, 6.79], [5.952, 5.969, 7.142], [7.101, 8.104, 6.274], [1.783, 4.531, 4.598], [0.995, 9.32, 2.314], [2.314, 4.923, 10.347], [4.732, 11.044, 6.583], [6.406, 7.512, 11.338], [4.783, 7.215, 2.074], [3.971, 0.268, 11.137], [5.144, 1.049, 4.316], [7.565, 9.448, 10.274], [0.819, 2.444, 2.862], [4.295, 9.071, 0.368], [9.037, 2.676, 10.52], [1.027, 2.808, 9.523], [2.224, 11.048, 5.96], [2.615, 6.972, 8.847], [7.115, 7.399, 8.942], [4.359, 9.826, 9.212], [5.14, 4.423, 0.858], [3.32, 1.705, 2.556], [5.906, 2.162, 11.311]], "P": [[6.99, 2.829, 6.843], [10.742, 2.959, 2.922], [6.025, 3.283, 1.062], [3.258, 5.98, 9.687], [5.079, 6.758, 3.546], [2.576, 0.966, 6.864], [7.493, 7.916, 10.34], [10.117, 0.328, 3.87]], "Si": [[4.591, 2.226, 3.414], [7.834, 10.35, 8.876], [0.267, 10.54, 1.554], [1.928, 1.807, 1.802], [0.383, 1.604, 8.662], [3.641, 10.086, 10.631], [2.23, 3.308, 10.461], [10.485, 9.147, 7.688], [4.834, 7.574, 0.512], [6.608, 8.763, 4.866], [5.803, 0.29, 5.555], [0.553, 10.099, 10.115], [9.025, 3.632, 0.442], [0.816, 10.4, 5.542], [8.822, 1.924, 9.11], [4.906, 11.01, 8.209], [0.411, 5.338, 4.461], [9.741, 6.633, 0.709], [4.709, 1.515, 10.383], [4.868, 4.834, 7.427], [8.876, 7.549, 3.4], [9.791, 6.491, 6.17], [3.368, 4.757, 4.8], [7.211, 6.908, 7.346], [0.384, 8.306, 3.437]]}}, "run_times": ["melt and quench on the learned potential PET-MAD-S 1.6, 6 runs (96 to 103 atoms): 3,487 to 7,822 s each on 4 vCPUs (AMD EPYC, Intel Xeon).", "r²SCAN+rVV10 relaxation in VASP, 6 runs (96 to 103 atoms): 222 to 400 s each on 16 vCPUs (AMD EPYC, Intel Xeon).", "r²SCAN response to a field in VASP, 4 runs (96 to 103 atoms): 679 to 1,513 s each on 16 vCPUs (AMD EPYC, Intel Xeon).", "r²SCAN+rVV10 force constants in VASP, 4 runs (96 to 103 atoms): 405 to 556 s each on 16 vCPUs (AMD EPYC, Intel Xeon).", "r²SCAN+rVV10 elastic constants in VASP, 6 runs (96 to 103 atoms): 560 to 1,078 s each on 16 vCPUs (AMD EPYC, Intel Xeon).", "HSE06 levels in VASP, 4 runs (96 to 103 atoms): 90 to 153 s each on 16 vCPUs (AMD EPYC).", "r²SCAN optical spectrum in VASP, 4 runs (96 to 103 atoms): 426 to 744 s each on 16 vCPUs (AMD EPYC, Intel Xeon).", "r²SCAN response to a field in VASP (again, by damped steps, as the Born charges had missed their sum rule), 2 runs (99 to 103 atoms): 1,338 to 1,549 s each on 16 vCPUs (AMD EPYC, Intel Xeon)."]}